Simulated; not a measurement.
{"formula": "ZrCu4Ga", "space_group": "F-43m", "property": "relaxed structure and formation energy", "method": {"name": "r²SCAN", "program": "dft", "known_error": "On alloys and other crystals with few anions or none in our tests, it missed measured formation enthalpies by 0.05 eV per atom and volumes by 1.5% on average. Its competing phases and elements may have used any of our builds. Put on one zero, their energies agreed within 0.13 meV per atom in nine of ten, but about one magnetic run in fifty ended in another state."}, "notes": ["A learned potential took the relaxation's first steps, and DFT finished it. No distortion of lower symmetry was looked for, except any that an order of spins or orbitals brings, so the crystal may be unstable against one.", "The hull is built from a list of measured and predicted phases of these elements, in the same method. Most of those were relaxed by a learned potential and then loosely by DFT, which in a few left the potential's cell as it was.", "In our tests the cohesive energies of 22 transition metals missed by 0.4 eV per atom on average, and a compound carries its elements' errors in proportion.", "The states at the Fermi level are averaged over about 0.1 eV.", "The formation energy is relative to ω-Zr (lower in r²SCAN than its usual form), fcc Cu and α-Ga.", "Our list of phases has no other structure of this formula, so none was compared."], "values": {"formation_energy_eV_per_atom": -0.15, "energy_above_hull_meV_per_atom": 112, "cohesive_energy_eV_per_atom": 4.17, "band_gap_eV": 0.0, "states_at_fermi_level_per_eV_per_atom": 0.56, "unenhanced_sommerfeld_coefficient_mJ_per_K2_per_mol_of_atoms": 1.32, "density_g_per_cm3": 8.36, "volume_Å3_per_atom": 13.74, "magnetic_order": "none", "dimensions_of_bonding": 3, "is_polar": false, "nearest_neighbours_Å": {"Cu–Cu": 2.44, "Cu–Ga": 2.86, "Zr–Cu": 2.86}, "neighbours": {"Zr": "12 Cu at 2.86 Å and 4 Ga at 2.99 Å", "Cu": "6 Cu at 2.44 Å, 3 Ga at 2.86 Å and 3 Zr at 2.86 Å [icosahedron]", "Ga": "12 Cu at 2.86 Å and 4 Zr at 2.99 Å"}, "lowest_mixture_of_other_formulas": [{"formula": "Zr6Cu16Ga7", "space_group": "Fm-3m", "share_of_atoms": 0.691, "formation_energy_eV_per_atom": -0.352, "structure_is_by_analogy": true}, {"formula": "Cu", "share_of_atoms": 0.199}, {"formula": "Zr14Cu51", "space_group": "P-6", "share_of_atoms": 0.111, "formation_energy_eV_per_atom": -0.176, "structure_is_from": "the Materials Project"}], "energy_above_that_mixture_meV_per_atom": 112}, "structure": {"cell": {"a": 6.908}, "sites": [["Zr", "4a", 0, 0, 0], ["Cu", "16e", 0.625, 0.625, 0.625], ["Ga", "4c", 0.25, 0.25, 0.25]], "relaxed_in": "r²SCAN", "before_relaxation": {"source": "a calculated one from the Alexandria database", "space_group": "F-43m", "cell": {"a": 6.99}, "sites": [["Zr", "4a", 0, 0, 0], ["Cu", "16e", 0.6251, 0.6251, 0.6251], ["Ga", "4c", 0.25, 0.25, 0.25]]}}, "notes_on_the_results": {"notes": ["No lower state came from starting with parallel or opposed spins."]}, "run_times": {"relaxation_and_ground_state": ["The learned potential PET-MAD, first guess at the structure, which DFT may not use (6 atoms): 15 s on 4 vCPUs (Intel Xeon).", "r²SCAN single point, 10 runs: from 4 s (6 atoms, 7×7×7 k-mesh, light settings) to 36 s (12 atoms, 256 k-points, spin-polarised, light settings) on 4 vCPUs, summing to 99 s.", "r²SCAN relaxation (6 atoms, 8×8×8 k-mesh, 4 steps): 7 s on 4 vCPUs (AMD EPYC).", "r²SCAN single point with band energies (6 atoms, 8×8×8 k-mesh, bands at 108 k-points): 9 s on 4 vCPUs (AMD EPYC).", "Together these used 8.7 vCPU-minutes."]}}